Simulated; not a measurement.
{"formula": "C10H5FN2", "space_group": "P-1", "property": "electric field gradients and quadrupole couplings", "method": {"name": "r²SCAN+rVV10", "program": "dft", "known_error": "In our tests on 74 crystals, 83 quadrupole couplings of various elements lay typically 10% from the measured ones, and within 25% four times in five, though small ones can be far off."}, "notes": ["The gradients are for atoms at rest. Vzz is the tensor's principal value of largest size. A coupling is the size of eQVzz/h, for the isotope's tabulated quadrupole moment Q (Stone, IAEA, INDC(NDS)-0833, 2021). A site's number counts its element's sites in the structure's order.", "Our tests had no ²H, and no ¹⁴N in a molecule. Where water or a CH₃, NH₃ or NH₄ group turns, a measured coupling is an average, and can be far smaller.", "The remaining notes are on the crystal's structure and ground state.", "In a crystal of molecules, the gap in r²SCAN+rVV10 was typically 35 to 45% narrower than by G₀W₀ in our tests."], "values": {"sites": {"C1": {"Vzz_1e21_V_per_m2": 4.64, "asymmetry": 0.25}, "C2": {"Vzz_1e21_V_per_m2": 2.64, "asymmetry": 0.28}, "C3": {"Vzz_1e21_V_per_m2": 2.02, "asymmetry": 0.49}, "C4": {"Vzz_1e21_V_per_m2": 3.44, "asymmetry": 0.14}, "C5": {"Vzz_1e21_V_per_m2": -4.73, "asymmetry": 0.51}, "C6": {"Vzz_1e21_V_per_m2": 1.76, "asymmetry": 0.23}, "C7": {"Vzz_1e21_V_per_m2": -3.33, "asymmetry": 0.03}, "C8": {"Vzz_1e21_V_per_m2": 3.43, "asymmetry": 0.11}, "C9": {"Vzz_1e21_V_per_m2": 2.59, "asymmetry": 0.28}, "C10": {"Vzz_1e21_V_per_m2": -3.36, "asymmetry": 0.05}, "H1": {"Vzz_1e21_V_per_m2": 2.63, "asymmetry": 0.09, "isotope": "2H", "quadrupole_coupling_size_MHz": 0.182, "highest_NQR_line_MHz": 0.141}, "H2": {"Vzz_1e21_V_per_m2": 2.83, "asymmetry": 0.07, "isotope": "2H", "quadrupole_coupling_size_MHz": 0.196, "highest_NQR_line_MHz": 0.15}, "H3": {"Vzz_1e21_V_per_m2": 2.84, "asymmetry": 0.07, "isotope": "2H", "quadrupole_coupling_size_MHz": 0.196, "highest_NQR_line_MHz": 0.151}, "H4": {"Vzz_1e21_V_per_m2": 2.81, "asymmetry": 0.07, "isotope": "2H", "quadrupole_coupling_size_MHz": 0.194, "highest_NQR_line_MHz": 0.149}, "H5": {"Vzz_1e21_V_per_m2": 2.76, "asymmetry": 0.07, "isotope": "2H", "quadrupole_coupling_size_MHz": 0.19, "highest_NQR_line_MHz": 0.146}, "N1": {"Vzz_1e21_V_per_m2": -7.75, "asymmetry": 0.28, "Vzz_axis": "towards a neighbouring C", "isotope": "14N", "quadrupole_coupling_size_MHz": 3.83, "highest_NQR_line_MHz": 3.14}, "N2": {"Vzz_1e21_V_per_m2": -7.98, "asymmetry": 0.2, "Vzz_axis": "towards a neighbouring C", "isotope": "14N", "quadrupole_coupling_size_MHz": 3.94, "highest_NQR_line_MHz": 3.15}, "F": {"Vzz_1e21_V_per_m2": 27.0, "asymmetry": 0.25}}}, "structure": {"cell": {"a": 6.818, "b": 7.029, "c": 8.896, "alpha": 104.68, "beta": 99.49, "gamma": 102.98}, "sites": [["C", "2i", 0.0053, 0.3869, 0.1728], ["C", "2i", 0.02, 0.0869, 0.7602], ["C", "2i", 0.0501, 0.7469, 0.9881], ["C", "2i", 0.0896, 0.2183, 0.9146], ["C", "2i", 0.1904, 0.0111, 0.2962], ["C", "2i", 0.1955, 0.4938, 0.2719], ["C", "2i", 0.2055, 0.6209, 0.4266], ["C", "2i", 0.2627, 0.846, 0.0525], ["C", "2i", 0.3345, 0.9792, 0.2063], ["C", "2i", 0.3896, 0.4934, 0.2345], ["H", "2i", 0.1247, 0.5938, 0.7749], ["H", "2i", 0.1247, 0.0589, 0.6833], ["H", "2i", 0.2529, 0.2971, 0.9575], ["H", "2i", 0.3708, 0.8147, 0.979], ["H", "2i", 0.4972, 0.0575, 0.2579], ["N", "2i", 0.2132, 0.727, 0.5517], ["N", "2i", 0.45, 0.5047, 0.7931], ["F", "2i", 0.2579, 0.1413, 0.445]], "relaxed_in": "r²SCAN+rVV10", "starting_structure": "a measured one from the Crystallography Open Database"}, "ground_state": {"method": "r²SCAN+rVV10", "program": "dft", "energy_above_hull_meV_per_atom": 397, "magnetic_order": "none"}, "notes_on_the_results": {"notes": ["By Löwdin's projections, N1's p orbital along the axis of Vzz holds 1.49 electrons, and the two across it 1.11 each on average; N2's p orbital along the axis of Vzz holds 1.49 electrons, and the two across it 1.11 each on average. These counts move charge from anions to cations, so they compare only between sites with like neighbours, and to about 0.03 electron. In our tests such counts followed large changes of a gradient, but not always those of about 10%.", "The remaining notes are on the crystal's structure and ground state.", "Its volume ends 8% smaller than in the measured structure from which it began. The calculation leaves out thermal and zero-point expansion."]}, "run_times": {"this_property": ["r²SCAN+rVV10 single point with electric field gradients (36 atoms, 120 k-points): 17 s on 16 vCPUs (Intel Xeon).", "r²SCAN+rVV10 single point (36 atoms, 120 k-points): 27 s on 16 vCPUs (AMD EPYC).", "Together these used 12 vCPU-minutes."]}}